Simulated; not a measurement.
{"film": "Rh", "face": "Rh(111)", "precursor": "RhCl3", "co_reactants": ["O2", "CH3OH"], "about": "A calculated cycle of thermal atomic layer deposition (ALD), in growth on one face of the film itself, so it says nothing of nucleation on another material. Its values are calculated, and use a measurement only where they say so. The precursor and the process may never have been tried, and volatility wasn't calculated. * marks an adsorbed species, (g) a gas and (s) a solid. Formulas show which atoms are joined, and no multiple bonds.", "caveat": "In rev-vdW-DF2's tests of this slab with Cl, CO and an adatom, a finer k-mesh than the energies' moved an energy of adsorption by up to 0.01 eV (0.6%), a wider cell (where the site was the same) by 0.04 eV (2.1%), and more held layers by 0.06 eV (3.0%), where the percentages are of those energies' mean size. The clean slab has no moment in rev-vdW-DF2, but r²SCAN+rVV10 has a magnetic state that is 3 meV an atom lower, which isn't used.", "series": ["Thermal ALD on Rh(111) with O2 and then CH3OH, in which the metal's precursor changes", "Thermal ALD on Rh(111) from RhCl3, in which the co-reactant changes", "Thermal ALD from RhCl3 and O2 and then CH3OH, in which the film or its face changes"], "conditions": "RhCl3 at 10 Pa for 2 s, then O2 at 100 Pa for 10 s, then CH3OH at 100 Pa for 10 s, each followed by 5 s in vacuum. Single RhCl3 units are in equilibrium with larger molecules, which are taken to land as such units with no barrier.", "method": {"slab": "The slab was cut from the crystal at rev-vdW-DF2's lattice (a = 3.811 Å), and is 6.6 Å thick, with its lowest 50% of atoms held.", "dft": "Plane-wave PAW DFT in our DFT code. Each adsorbed fragment and each step was calculated alone on a slab about 11 to 14 Å wide. Learned potentials proposed poses and paths, and rev-vdW-DF2 gave the structures and the adsorbates' harmonic vibrations. r²SCAN+rVV10, optB88-vdW and RPBE are single points on those. optB88-vdW is close kin to rev-vdW-DF2, so their agreement shows little. RPBE has no dispersion, and can leave a molecule unbound on those structures, which acts as a false barrier to its landing, so its kinetics means little for bulky precursors.", "network": "The steps were listed by rule: the loss of each ligand, the scissions of small fragments, chosen transfers of H and of ligands, and the ways to volatile products. A step outside that list may be faster. A metal complex or silane that any of our cycles doses is taken only in the pose in which it lands, even where a step makes it on the face. Some have a form that is lower by 0.2 to about 2 eV, so such a step can be far too slow. No step here joins C* to C2*, which can matter. ", "rates": "Harmonic transition-state theory, on the adsorbates' own modes less a saddle's lowest, with those under 50 cm⁻¹ raised to that, and ideal gases with their full entropy. There's no tunnelling, and equivalent paths count once. Diffusion and a molecule's landing in its adsorbed state are assumed to have no barrier. An atom joins or leaves a solid, with no barrier, as a bare adatom. On a flat face a lone one usually lies well above the solid, so the last ligand may leave more easily at a real step or island. A metal atom can also do so with one of the face's O, as at a kink, and in a further run with one halogen. Either can give etching, which may or may not be real. Where DFT's layers of a compound film's own elements, or of Al or Zn, gather into islands, atoms also pass straight between those and the solids, which can speed etching as well as growth, though a step's values are a lone adatom's. Other atoms first have to leave theirs.", "simulation": "Our own mean-field rate equations, with 15 sites a nm² and nothing fitted to measurements, ran from the clean face for up to 100 cycles. Residues can go on building up for thousands, so even a growth that isn't marked as still changing may later fall, or stop. By-products never return, one with a metal, Si or B but no C or H leaves no faster than its vapour pressure in that functional allows (where it isn't also a reactant, and the calculated solids and 100 Pa of O2 can make it up; RPBE's is often many powers of ten above the others', and can give false etching), and the face keeps its structure. In a cycle, residues stay on top and block the face, and a solid that their chemical potentials favour is only noted. The precursor was also run by itself, on the steps that all its cycles on this face share, and once more with its metal's carbides, nitrides, oxides and phosphides free to grow and one atomic layer of the film within reach. Any carbon of its own can also become graphite, with no barrier, in a third such run, and in no other. In those three its own O, and its N except on a nitride, are crowded as its other fragments are. No other solid has a surface of its own, so the model can miss the growth of an oxide that ends a real window. The cycles ended sooner only where they repeated exactly, or were very slow to integrate. Any others are marked as still changing if their deposit varied by over 5% plus 0.005 atoms a nm² in the last 30, unless they swing. A swing's mean can depend on the time steps. Bare foreign adatoms that are under 1e-20 a site name no solid, unless the face also holds islands of them, or bare carbon chains.", "crowding": "A fragment's binding weakens as in DFT's layers of it, or of one with the same two or more atoms other than H, and steeply beyond the densest, which a small cell can make too sharp for a large ligand. Any other, and NH3, is raised by the layer's spreading pressure times its van der Waals footprint, and if it's volatile by at most its binding. Any attraction in DFT's layers is left out, unless single atoms gather into islands. A gas with a calculated vapour pressure counts as volatile above 1e-4 Pa, a sharp switch that can itself start or stop the growth. Only this cycle's own layers lend their curves, so another cycle on this face may crowd the same fragment differently. A molecule that may lie on top of the layer takes almost no room, so one that evaporates slowly can pile up past a layer. A metal complex's saddle is raised as its reactants are, and any other by the mean of its two sides. There are no hydrogen bonds between unlike species, so NH3 and H2O are hindered too much. In 5678 of our rev-vdW-DF2 calculations of a fragment or a saddle in a layer of another, made after this rule was chosen, the mean rise was 0.52 eV, and 0.80 eV by this rule, whose mean error was 0.50 eV (77% of the rises' mean size). 40% of those layers were of O, CO, Cl or F, and 75% on pure metals. A full layer can jam, since a step's products need their whole size in it, which can give a false lack of growth. Growth can be very sensitive to those sizes: making one residue 7% smaller cut one cycle's a hundredfold, and giving fragments that differ only in H their own sizes, in place of one, moved some onsets by over 200 K, in several functionals alike. The model also assumes that H crowds only H, that bare metal atoms crowd only each other, that a co-reactant's own O, N, halogen, Si, B, Al or Zn species crowd only each other (but for O beside a halide or oxide precursor), and that all the rest crowd each other. In DFT's layers those groups do crowd each other. The assumption stands in for a real layer's defects and for reactions on top of it, so the groups' amounts can add up to more than a real face holds. One further run has a single group."}, "checks_against_measurements": ["This model missed our pass mark against published processes (70% of each outcome right, and temperatures within 50 K, better than guessing their median and 75% in order). So did an earlier version, whose cases guided its changes. It ran at its own doses, on flat faces, and is fitted to no case, but wasn't built blind to any. Growth counted, self-limited or not, at any temperature that the paper tried, unless one foreign solid stayed favoured. The figures are rev-vdW-DF2's. Its new cases are too few for a pass. Of 6 processes that grew the metal, it grew it in 3, but all of those are just old cases with one more dose. In 6 that grew an oxide or a nitride, it grew no metal, but nothing else either. For 7 precursors, its temperatures of decomposition were a mean 219 K from the published ones (42% of the absolute temperature; +162 K with its sign), or 120 K (23%; +40 K) if their carbon can become graphite, against 85 K for guessing their median. Many of the published ones are only upper bounds, and one is disputed. On the old cases, which are no test of the changes, it grew the metal in 19 of the 24 that did (RPBE in 4, and rev-vdW-DF2 in 2 if every adsorbate crowds every other), and wrongly in 3 of the 11 that didn't. It was off by 78 K (16%; +58 K) in 18 lowest reported temperatures of growth, against 47 K for guessing, and by 267 K (50%; +255 K) in 8 of decomposition, or 126 K (24%; +37 K) with graphite, against 86 K. Temperatures outside 50 to 650 °C count as those ends, and without graphite 9 of the 15 precursors didn't decompose below 650 °C. Most of the processes that grew the metal burn the ligands of Ru, Rh or Ir, and none confirms the model's growth from a chloride, or of a silicide or an aluminide.", "Against the tabulated enthalpies of 26 whole reactions of 12 precursors (halides, carbonyls and RuO₄), for each molecule of precursor, the mean absolute error was 1.57 eV (47% of the mean size) in rev-vdW-DF2, 1.59 (47%) in r²SCAN+rVV10, 1.94 (57%) in optB88-vdW and 1.76 (52%) in RPBE. Every one was too far uphill in every method, so the methods' spread doesn't show this error. VASP repeated three of them in all but RPBE, and was a further 0.05 to 0.36 eV uphill (2% to 13% of the error). In rev-vdW-DF2, 93 differences between them of over 0.3 eV (5.1 on average) were 15% off, and 95% had the right sign. So rev-vdW-DF2 missed our pass mark (0.5 eV and 15%). For 3 that burn two precursors' ligands, the mean absolute error was 5.53 eV (8.9% of the mean size) in rev-vdW-DF2, 4.46 (7.1%) in r²SCAN+rVV10, 5.67 (9.1%) in optB88-vdW and 4.88 (7.8%) in RPBE. So rev-vdW-DF2 missed our pass mark (the same).", "Against 15 barriers of small molecules on Ru, Rh, Ir and NiAl, derived from measurements (three are those of functionals that match molecular beams, one of them RPBE), the mean absolute error was 0.41 eV (46% of the mean size) in rev-vdW-DF2, 0.50 (55%) in r²SCAN+rVV10, 0.35 (39%) in optB88-vdW and 0.16 (18%) in RPBE. On average rev-vdW-DF2 put the 7 from the gas 0.56 eV (77%) too low, the 5 splittings on the surface 0.29 eV (31%) too low and the 3 recombinations 0.28 eV (22%) too high. In rev-vdW-DF2, 29 differences between them of over 0.2 eV (0.87 on average) were 58% off, and 86% had the right sign. So rev-vdW-DF2 missed our pass mark (0.2 eV and 25%, with differences under 50% off and 85% right in sign). RPBE met it. Trends between faces are barely tested. No measured case had a halogen, a precursor or a large ligand, or was on Mo or a silicide.", "Against 9 binding energies of H, O and small molecules on Ru, Rh and Ir, derived from measurements, the mean absolute error was 0.33 eV (29% of the mean size) in rev-vdW-DF2, 0.49 (43%) in r²SCAN+rVV10, 0.33 (29%) in optB88-vdW and 0.29 (25%) in RPBE. In rev-vdW-DF2, all of them were too strong. RPBE's error is mostly that of NH₃ and two alkanes, which it binds too weakly or not at all. In rev-vdW-DF2, 7 differences between them of over 0.2 eV (0.61 on average) were 25% off, and 100% had the right sign. So rev-vdW-DF2 missed our pass mark (0.2 eV and 25%, with differences under 50% off and 85% right in sign). Trends between faces are barely tested. No measured case had a halogen, a precursor or a large ligand, or was on Mo or a compound."], "this_network": {"fragments": 46, "steps": {"with a saddle": 80, "with no saddle on their lowest proposed path": 2, "with an estimated top": 6, "dropped, since a fragment of theirs falls apart by itself": 1, "left out for want of a value": 1}, "layers": 11, "left_out": ["CH2* + O* → CH* + OH*"]}, "how_steps_are_given": "Each functional's list is the reaction energy and the barrier (electronic, in eV), and log10 of the rate constant per second at 200, 300 and 400 °C. All are for the bare face, and count from reactants that lie apart, so crowding changes them. A rate is the constant times each reactant's coverage, and a landing's is for one site at its dose's pressure. The bonds and the prefactor are rev-vdW-DF2's, and the prefactor goes with the electronic barrier at 300 °C. The lists of fastest steps rank only scissions, chosen transfers and desorption, and not additions or most other reverse steps, which may be faster.", "cycle": {"simulation": "rev-vdW-DF2's at 350 °C", "outcome": "unlimited growth, with solid RhO2 favoured", "its last cycle's balance for each Rh atom, to two figures, without traces but with side reactions, which an endless supply of gas can make huge": "0.52 [RhCl3]2(g) → Rh(s) + 1.5 Cl2(g)", "doubt": "For its gases to leave at 350 °C, the model's crowding has to weaken their binding: Cl2's by at least 2.2 eV. On a real face they may stay, or react in another way.", "route": "One closed route along that cycle's net flows, for one unit of Rh. Others run beside it, so its net reaction needn't be the balance. On balance this route takes up no O2 and CH3OH.", "net": {"reaction": "1/2 [RhCl3]2(g) → Rh(s) + 3/2 Cl2(g)", "electronic energy, and free energy at 200, 300 and 400 °C with each gas at 1 bar, in eV": {"rev-vdW-DF2": [0.88, 0.34, 0.24, 0.14], "r²SCAN+rVV10": [1.26, 0.71, 0.61, 0.51], "optB88-vdW": [1.01, 0.47, 0.37, 0.27], "RPBE": [1.12, 0.58, 0.48, 0.37]}, "agreement": "The functionals agree on the sign at 300 °C, where they differ by up to 0.37 eV, or 87% of its mean size.", "by_other_methods": {"about": "Enthalpy at 298 K, partly from measurement. The gases and the solid's free atoms are in each method, in Gaussians, with rev-vdW-DF2's vibrations. The atoms condense by their elements' measured enthalpies of sublimation (CRC Handbook, 2000), and a compound forms from its elements in rev-vdW-DF2. It has no spin–orbit coupling, whose lowering of a heavy atom would put deposition further downhill. No rate or simulation uses it. Against the tabulated enthalpies of 12 reductions of gaseous halides and oxides by H₂, the mean absolute error was 0.46 eV (20% of the mean size) in ωB97M-V, 0.55 (23%) in ωB97M(2) and 0.35 (15%) in CCSD(T). So ωB97M-V missed our pass mark (0.5 eV and 15%). On the 26 reactions by which the slabs' methods were checked, the mean absolute error was 0.72 eV (21% of the mean size) in ωB97M-V, 0.85 (25%) in ωB97M(2) and 0.32 (9.4%) in CCSD(T). On the 3 that burn ligands, the mean absolute error was 1.68 eV (2.7% of the mean size) in ωB97M-V, 1.68 (2.7%) in ωB97M(2) and 0.32 (2.1%) in CCSD(T) (on the 1 that gave a value). No scored case had Rh or Ir.", "enthalpy_at_25_°C_eV": {"CCSD(T)": 0.45, "ωB97M-V": 0.31, "ωB97M(2)": 0.72}}}, "doses": [{"dose": "RhCl3", "sum": "1/2 [RhCl3]2(g) → Rh(s) + 3/2 Cl2(g)", "steps": [{"step": "[RhCl3]2(g) → 2 RhCl3*", "times": "1/2", "rev-vdW-DF2": [-7.93, 0.0, 3.6, 3.5, 3.3], "r²SCAN+rVV10": [-8.68, 0.0, 3.6, 3.5, 3.4], "optB88-vdW": [-7.87, 0.0, 3.6, 3.5, 3.3], "RPBE": [-4.94, 0.0, 2.7, 0.6, -0.9]}, {"step": "RhCl3* → RhCl2* + Cl*, with no saddle by assumption", "note": "Many starts of RhCl3* fell apart as they relaxed on the learned potential PET-MAD, so the simulation lets it split and rejoin with no saddle, beside any path that has one. DFT didn't test that.", "reaction_energy_eV": {"rev-vdW-DF2": -0.32, "r²SCAN+rVV10": -0.42, "optB88-vdW": -0.25, "RPBE": -0.26}}, {"step": "RhCl2* → RhCl* + Cl*", "rev-vdW-DF2": [0.17, 0.32, 9.2, 9.8, 10.2], "r²SCAN+rVV10": [0.16, 0.32, 9.2, 9.8, 10.2], "optB88-vdW": [0.18, 0.31, 9.3, 9.9, 10.3], "RPBE": [0.17, 0.29, 9.5, 10.1, 10.5], "bonds_at_the_saddle": "Rh–Cl 3.07 Å", "log10_prefactor": 12.6}, {"step": "RhCl* → Rh* + Cl*", "rev-vdW-DF2": [-0.02, 0.23, 10.1, 10.5, 10.8], "r²SCAN+rVV10": [-0.03, 0.24, 10.0, 10.4, 10.8], "optB88-vdW": [0.03, 0.26, 9.7, 10.2, 10.6], "RPBE": [0.07, 0.32, 9.2, 9.7, 10.2], "bonds_at_the_saddle": "Rh–Cl 2.86 Å", "log10_prefactor": 12.5}, {"step": "2 Cl* → Cl2(g)", "times": "3/2", "note": "No minimum was found for Cl2*, whose pieces stand for it.", "rev-vdW-DF2": [4.38, 4.38, -30.0, -22.0, -16.4], "r²SCAN+rVV10": [5.01, 5.01, -36.7, -27.6, -21.2], "optB88-vdW": [4.31, 4.31, -29.2, -21.4, -15.9], "RPBE": [3.31, 3.31, -18.7, -12.7, -8.5], "log10_prefactor": 16.4}, {"step": "Rh* → Rh(s)", "reaction_energy_eV": {"rev-vdW-DF2": -1.55, "r²SCAN+rVV10": -1.62, "optB88-vdW": -1.47, "RPBE": -1.36}}]}]}, "competing_reactions": {"fastest_steps_of_each_reactant_and_ligand": {"RhCl3*": [{"step": "RhCl3* → RhCl2* + Cl*, with no saddle by assumption", "values": "as above"}, {"step": "RhCl3* → RhCl2* + Cl*", "rev-vdW-DF2": [-0.32, 0.36, 7.6, 8.3, 8.8], "r²SCAN+rVV10": [-0.42, 0.28, 8.5, 9.1, 9.4], "optB88-vdW": [-0.25, 0.37, 7.6, 8.2, 8.7], "RPBE": [-0.26, 0.42, 7.0, 7.8, 8.4], "bonds_at_the_saddle": "Rh–Cl 2.40 Å", "log10_prefactor": 11.5}, {"step": "RhCl3* + H* → RhCl2* + HCl*", "note": "Its top isn't a converged saddle, but is held where a learned potential's was.", "rev-vdW-DF2": [1.2, 1.29, -0.1, 2.4, 4.1], "r²SCAN+rVV10": [1.31, 1.43, -1.6, 1.1, 3.1], "optB88-vdW": [1.18, 1.23, 0.6, 2.9, 4.6], "RPBE": [1.02, 1.02, 3.2, 5.1, 6.5], "log10_prefactor": 13.7}, {"step": "RhCl3* → RhCl3(g)", "rev-vdW-DF2": [4.92, 4.92, -34.0, -25.0, -18.8], "r²SCAN+rVV10": [5.32, 5.32, -38.2, -28.5, -21.7], "optB88-vdW": [4.88, 4.88, -33.6, -24.7, -18.5], "RPBE": [3.1, 3.1, -14.5, -9.0, -5.1], "log10_prefactor": 18.2}], "O2*": [{"step": "O2* → 2 O*", "rev-vdW-DF2": [-2.72, 0.09, 12.3, 12.4, 12.5], "r²SCAN+rVV10": [-2.93, 0.15, 11.6, 11.9, 12.0], "optB88-vdW": [-2.72, 0.08, 12.4, 12.5, 12.6], "RPBE": [-2.58, 0.11, 12.0, 12.2, 12.3], "bonds_at_the_saddle": "O–O 1.65 Å", "log10_prefactor": 13.2}, {"step": "O2* → O2(g)", "rev-vdW-DF2": [1.7, 1.7, -1.0, 2.1, 4.2], "r²SCAN+rVV10": [1.71, 1.71, -1.1, 2.0, 4.1], "optB88-vdW": [1.73, 1.73, -1.3, 1.8, 3.9], "RPBE": [0.92, 0.92, 7.3, 8.9, 10.0], "log10_prefactor": 17.0}], "CH3OH*": [{"step": "CH3OH* → CH3OH(g)", "rev-vdW-DF2": [0.66, 0.66, 9.6, 10.7, 11.4], "r²SCAN+rVV10": [0.82, 0.82, 7.9, 9.2, 10.1], "optB88-vdW": [0.7, 0.7, 9.2, 10.3, 11.1], "RPBE": [0.03, 0.03, 13.0, 13.1, 13.1], "log10_prefactor": 16.5}, {"step": "CH3OH* → CH2OH* + H*", "rev-vdW-DF2": [-0.13, 0.68, 6.4, 7.4, 8.1], "r²SCAN+rVV10": [-0.22, 0.65, 6.8, 7.7, 8.4], "optB88-vdW": [-0.04, 0.79, 5.2, 6.4, 7.3], "RPBE": [0.12, 0.89, 4.1, 5.5, 6.5], "bonds_at_the_saddle": "C–H 1.47 Å", "log10_prefactor": 13.4}, {"step": "CH3OH* → CH3O* + H*", "rev-vdW-DF2": [-0.2, 0.81, 6.1, 7.2, 8.0], "r²SCAN+rVV10": [-0.3, 0.86, 5.6, 6.8, 7.7], "optB88-vdW": [-0.15, 0.85, 5.7, 6.9, 7.8], "RPBE": [0.04, 0.93, 4.8, 6.1, 7.1], "bonds_at_the_saddle": "O–H 1.56 Å", "log10_prefactor": 14.3}]}, "the_precursor_alone": {"about": "One dose and purge of the precursor on the clean face at 400 °C, in rev-vdW-DF2's simulation.", "gases_given_off_less_taken_up_per_nm2": {"Cl2(g)": 120, "[RhCl3]2(g)": -34, "RhCl3(g)": -18, "Cl(g)": 0.0066}, "left_on_each_nm2": {"Cl*": 7.1}, "doubt": "For its gases to leave at 400 °C, the model's crowding has to weaken their binding: Cl2's by at least 2.1 eV. On a real face they may stay, or react in another way.", "one_of_its_routes": "[RhCl3]2(g) → 2 Rh(s) + 3 Cl2(g)", "steps": [{"step": "[RhCl3]2(g) → 2 RhCl3*", "values": "as above"}, {"step": "RhCl3* → RhCl2* + Cl*, with no saddle by assumption", "times": "2", "values": "as above"}, {"step": "RhCl2* → RhCl* + Cl*", "times": "2", "values": "as above"}, {"step": "RhCl* → Rh* + Cl*", "times": "2", "values": "as above"}, {"step": "2 Cl* → Cl2(g)", "times": "3", "values": "as above"}, {"step": "Rh* → Rh(s)", "times": "2", "values": "as above"}]}, "by_thermodynamics": {"about": "Each reactant's most favourable overall reaction by itself or with the film, whatever its rate, among the calculated solids and this network's gases, by rev-vdW-DF2's free energy at 300 °C.", "RhCl3": "none", "O2": {"reaction": "Rh(s) + O2(g) → RhO2(s)", "electronic energy, and free energy at 200, 300 and 400 °C with each gas at 1 bar, in eV": {"rev-vdW-DF2": [-2.83, -1.84, -1.65, -1.45], "r²SCAN+rVV10": [-3.03, -2.04, -1.85, -1.66], "optB88-vdW": [-3.05, -2.07, -1.87, -1.68], "RPBE": [-1.83, -0.85, -0.65, -0.46]}, "agreement": "The functionals agree on the sign at 300 °C, where they differ by up to 1.22 eV, or 81% of its mean size."}, "CH3OH": {"reaction": "CH3OH(g) → 1/4 CO2(g) + 3/4 CH4(g) + 1/2 H2O(g)", "electronic energy, and free energy at 200, 300 and 400 °C with each gas at 1 bar, in eV": {"rev-vdW-DF2": [-0.68, -0.99, -1.04, -1.09], "r²SCAN+rVV10": [-0.7, -1.01, -1.06, -1.11], "optB88-vdW": [-0.68, -0.99, -1.04, -1.1], "RPBE": [-0.78, -1.09, -1.15, -1.2]}, "agreement": "The functionals agree on the sign at 300 °C, where they differ by up to 0.11 eV, or 10% of its mean size."}}, "decomposition_in_the_gas": {"method": "Single points in Gaussian bases in our DFT code, on PBE0-D3(BJ) structures, for the single steps that a search with the learned potential OrbMol-v2 found likeliest. Saddles have transition-state theory's rates, and bonds that break without one a ceiling, from rejoining at every collision. The rates are for 10 Pa of the vapour in 100 Pa of N2, and are forward ones alone, so less is lost where the products rejoin. Surfaces, chains and routes of several steps aren't counted, and can be far faster. Against 5 measured rates of silanes' and aluminium alkyls' eliminations at high pressure, the rates were off by a mean factor of 18.1 in ωB97M-V, 19.8 in PBE0-D3(BJ) and 86.0 in r²SCAN-D4. As free-energy barriers, in ωB97M-V, 8 differences between them of over 0.2 eV (0.68 on average) were 29% off, and 100% had the right sign. So ωB97M-V missed our pass mark (tenfold, with differences under 50% off and 85% right in sign). No transition metal's rate was checked, nor the slowing at low pressure. These rates aren't in the simulation.", "RhCl3": {"fastest_at_400_°C": "RhCl3 → RhCl2 + Cl", "doubts": ["These are the rates of the route through single RhCl3 alone, and neither the vapour's rate nor a ceiling on it: at 300 °C it's mostly oligomers, which may decompose far faster by themselves.", "Some of these results are doubtful; see the notes after them."], "log10 of the calculated channels' forward rate per second at 200, 300 and 400 °C": {"ωB97M-V": [-12.2, -7.0, -3.5], "PBE0-D3(BJ)": [-12.3, -7.2, -3.6], "r²SCAN-D4": [-15.4, -9.7, -5.8], "ωB97M(2)": [-15.4, -9.7, -5.7], "CCSD(T)": [-13.5, -8.1, -4.4]}, "notes_on_the_results": {"doubts": ["The splitting of Rh2Cl6 isn't counted as decomposition. In ωB97M-V, under 0.1% of the formula units in 10 Pa are single RhCl3 at 100 °C, and 17.1% at 400 °C. The total lacks their reactions with each other, and the oligomers' own channels.", "The fastest channel, RhCl3 → RhCl2 + Cl, needs a change of spin, so its real rate may be lower by many powers of ten."]}}, "O2": {"fastest_at_400_°C": "O2 → 2 O", "log10 of a ceiling on the calculated channels' forward rate per second at 200, 300 and 400 °C": {"ωB97M-V": [-48.3, -38.7, -32.0], "PBE0-D3(BJ)": [-49.1, -39.4, -32.5], "r²SCAN-D4": [-51.4, -41.2, -34.1], "ωB97M(2)": [-47.9, -38.4, -31.7], "CCSD(T)": [-45.8, -36.6, -30.2]}}, "CH3OH": {"fastest_at_400_°C": "CH3OH → CH3 + OH", "log10 of a ceiling on the calculated channels' forward rate per second at 200, 300 and 400 °C": {"ωB97M-V": [-27.2, -20.1, -15.0], "PBE0-D3(BJ)": [-26.3, -19.3, -14.4], "r²SCAN-D4": [-24.5, -17.9, -13.2], "ωB97M(2)": [-27.5, -20.3, -15.2], "CCSD(T)": [-26.8, -19.7, -14.8]}}}}, "simulated_growth": {"about": "Simulated every 25 °C. Growth is the metal's atoms a nm² in the last cycle, and counts from 0.15. It's unlimited, as in chemical vapour deposition, if it's over 30 or if a dose of the precursor by itself still deposits over a quarter as much after 200 to 1,900 s of it, on the shared steps, which lack any traps or routes that this cycle's add. That deposit may then still be changing, by tenfold or more. What one reactant deposits otherwise is named at about that share, and etching is a net loss of the metal. Such rates assume an endless supply of gas. Self-limited growth needn't be saturated, since the cycle may clear the residues that stop a reactant by itself. A window is where growth is self-limited, the metal's share of the deposit is within 9 at.% of the film's, the precursor doesn't go on depositing with its residues, and no foreign solid is named. One is named only if it's favoured at the end of every dose (in unlimited growth, of the precursor's), among the elements and the incomplete set of compounds, nearly all binary, that were calculated. The face also has to hold over one atom a nm² of each of its foreign elements, even if only in whole ligands, so a solid may be favoured within a window too. Of several, the one that gains most for each of its atoms is named, though another may be more stable. All four functionals put every checked deposition from a halide, a carbonyl or RuO4 too far uphill, by about half of its enthalpy's mean size, so a lack of growth, or etching, may be false even where they agree.", "doubt": "RhO2 leaves as fast as its vapour pressure in the model allows at 350 to 400 °C in RPBE. That rate is an upper bound, and the pressure can be several powers of ten off, so any etching, onset or end of growth there is unsure. In rev-vdW-DF2, if it is as volatile as RhI3, RhCl3's dose is over 10,000 times its vapour pressure at 50 to 575 °C, so it would probably just condense there. The model doesn't let it, so any growth there may be false.", "rev-vdW-DF2": {"outcomes": {"50 to 325 °C": "no growth of Rh, with solid RhO2 favoured", "350 to 400 °C": "unlimited growth, with solid RhO2 favoured", "425 to 475 °C": "unlimited growth", "500 to 650 °C": "unlimited growth, with solid C favoured"}, "°C": [100, 150, 200, 250, 300, 350, 400], "Rh in a cycle": [0, 0, 0, 0, 0, 0.53, 36], "Rh from the precursor alone": [0, 0, 0.014, 0.25, 1.9, 11, 83], "at_325_°C_where_the_cycles_give_no_growth": {"left_on_each_nm2": {"O*": 13}, "most_limiting_step": "RhCl2* → RhCl* + Cl*, in the dose and purge of RhCl3. Its barrier on the bare face is 0.32 eV. Made ten times faster both ways, it raises the growth a few cycles later from 0.0058 to 0.025, the most of 3 tried that pile up no residue. Over the last 20 of 200 more cycles the mean growth is 0.025 with that haste, and 0.0058 without."}}, "r²SCAN+rVV10": {"outcomes": {"50 °C": "no growth of Rh", "75 to 100 °C": "no growth of Rh, with solid Rh2O3 favoured", "125 °C": "no growth of Rh, with solid RhO2 favoured", "150 °C": "no growth of Rh, with solid Rh2O3 favoured", "175 to 350 °C": "no growth of Rh, with solid RhO2 favoured", "375 °C": "no growth of Rh, with solid Rh2O3 favoured", "400 °C": "unlimited growth, with solid RhO2 favoured", "425 to 475 °C": "unlimited growth, with solid Rh2O3 favoured", "500 to 650 °C": "unlimited growth, with solid C favoured"}, "°C": [100, 150, 200, 250, 300, 350, 400], "Rh in a cycle": [0, 0, 0, 0, 0, 0, 0.31], "Rh from the precursor alone": [0, 0, 0, 0.013, 0.33, 1.6, 4.5], "at_375_°C_where_the_cycles_give_no_growth": {"left_on_each_nm2": {"O*": 14}, "most_limiting_step": "RhCl2* → RhCl* + Cl*, in the dose and purge of RhCl3. Its barrier on the bare face is 0.32 eV. Made ten times faster both ways, it raises the growth a few cycles later from 0.024 to 0.056, the most of 4 tried that pile up no residue. Over the last 20 of 200 more cycles the mean growth is 0.056 with that haste, and 0.024 without."}}, "optB88-vdW": {"outcomes": {"50 to 325 °C": "no growth of Rh, with solid RhO2 favoured", "350 to 400 °C": "unlimited growth, with solid RhO2 favoured", "425 °C": "unlimited growth", "450 to 650 °C": "unlimited growth, with solid C favoured"}, "°C": [100, 150, 200, 250, 300, 350, 400], "Rh in a cycle": [0, 0, 0, 0, 0, 1.1, 26], "Rh from the precursor alone": [0, 0, 0.0075, 0.18, 1.3, 8.2, 54], "at_325_°C_where_the_cycles_give_no_growth": {"left_on_each_nm2": {"O*": 12}, "most_limiting_step": "RhCl2* → RhCl* + Cl*, in the dose and purge of RhCl3. Its barrier on the bare face is 0.31 eV. Made ten times faster both ways, it raises the growth a few cycles later from 0.0021 to 0.0091, the most of 3 tried that pile up no residue. Over the last 20 of 200 more cycles the mean growth is 0.0091 with that haste, and 0.0021 without."}}, "RPBE": {"outcomes": {"50 °C": "no growth of Rh", "75 to 300 °C": "no growth of Rh, with solid RhO2 favoured", "325 to 650 °C": "unlimited growth"}, "°C": [100, 150, 200, 250, 300, 350, 400], "Rh in a cycle": [0, 0, 0, 0, 0.12, 14, 140], "Rh from the precursor alone": [0.0055, 0.41, 2.0, 5.4, 40, 230, 960], "at_300_°C_where_the_cycles_give_no_growth": {"left_on_each_nm2": {"O*": 8.2}, "most_limiting_step": "RhCl2* → RhCl* + Cl*, in the dose and purge of RhCl3. Its barrier on the bare face is 0.29 eV. Made ten times faster both ways, it raises the growth a few cycles later from 0.12 to 0.29, the most of 3 tried that pile up no residue. Over the last 20 of 200 more cycles the mean growth is 0.29 with that haste, and 0.12 without."}}, "rev-vdW-DF2, if every adsorbate crowds every other": {"50 to 325 °C": "no growth of Rh, with solid RhO2 favoured", "350 to 425 °C": "unlimited growth, with solid RhO2 favoured", "450 to 475 °C": "unlimited growth", "500 to 650 °C": "unlimited growth, with solid C favoured"}, "rev-vdW-DF2, if a metal atom can join or leave the film with one halogen, as at a kink": {"50 to 325 °C": "no growth of Rh, with solid RhO2 favoured", "350 to 400 °C": "unlimited growth, with solid RhO2 favoured", "425 to 475 °C": "unlimited growth", "500 to 650 °C": "unlimited growth, with solid C favoured"}}, "one_simulated_cycle": {"about": "Cycle 4 of rev-vdW-DF2's simulation at 350 °C, on each nm². Only the largest amounts are given.", "doses": [{"dose": "RhCl3", "gases_given_off_less_taken_up": {"Cl2(g)": 0.8, "[RhCl3]2(g)": -0.28, "O2(g)": 0.12, "RhCl3(g)": 0.021}, "left_after_its_purge": {"O*": 9.7}}, {"dose": "O2", "gases_given_off_less_taken_up": {"O2(g)": -1.2}, "left_after_its_purge": {"O*": 12}}, {"dose": "CH3OH", "gases_given_off_less_taken_up": {"O2(g)": 1.0}, "left_after_its_purge": {"O*": 9.9}}]}, "simulated_window_up_to_400_°C": {"rev-vdW-DF2": "none", "r²SCAN+rVV10": "none", "optB88-vdW": "none", "RPBE": "none", "agreement": "No functional has one.", "rev-vdW-DF2, if every adsorbate crowds every other": "none", "rev-vdW-DF2, if the steps whose tops weren't found have no barrier": "none", "rev-vdW-DF2, if a metal atom can join or leave the film with one halogen, as at a kink": "none"}}